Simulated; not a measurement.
{"formula": "Li3BO3", "space_group": "P2_1/c", "property": "relaxed structure and ground state", "method": {"name": "BLYP", "program": "dft", "in_general": "The crystal is relaxed with density functional theory in a plane-wave PAW code, using BLYP, a GGA functional, with spin. DFT starts from a learned potential's guess (PET-MAD or PET-OMat) where that lies near the starting structure, and from the starting structure too where the guess goes far. A few collinear magnetic orders are tried wherever a moment survives, and the relaxation keeps the starting symmetry unless such an order lowers it. All this is at 0 K, for perfectly ordered crystals, without zero-point energy, spin–orbit coupling, a Hubbard U or long-range dispersion forces."}, "structure": {"cell": {"a": 3.322, "b": 9.245, "c": 8.446, "beta": 101.9}, "sites": [["Li", "4e", 0.0098, 0.2278, 0.4832], ["Li", "4e", 0.2247, 0.0236, 0.8882], ["Li", "4e", 0.4059, 0.5729, 0.8674], ["B", "4e", 0.3003, 0.1867, 0.2444], ["O", "4e", 0.1461, 0.172, 0.7186], ["O", "4e", 0.2678, 0.094, 0.112], ["O", "4e", 0.4655, 0.138, 0.3997]], "relaxed_in": "BLYP", "starting_structure": "a measured one from the Crystallography Open Database", "before_relaxation": {"space_group": "P2_1/c", "cell": {"a": 3.265, "b": 9.18, "c": 8.316, "beta": 101.05}, "sites": [["Li", "4e", 0.0066, 0.233, 0.4825], ["Li", "4e", 0.229, 0.0229, 0.887], ["Li", "4e", 0.4068, 0.5712, 0.8669], ["B", "4e", 0.302, 0.1859, 0.246], ["O", "4e", 0.1388, 0.1751, 0.7218], ["O", "4e", 0.2755, 0.0936, 0.1138], ["O", "4e", 0.4744, 0.1388, 0.4004]]}}, "values": {"volume_Å3_per_atom": 9.06, "density_g_per_cm3": 2.08, "formation_energy_eV_per_atom": -2.433, "band_gap_eV": 5.38, "least_direct_gap_eV": 5.38, "magnetic_order": "none"}, "measured": ["Measured at an unlisted temperature: a = 3.265 Å, b = 9.180 Å, c = 8.316 Å and β = 101.05° (Stewner, Acta Crystallographica B 27, 904, 1971; COD 2106065). The relaxed volume is 3.8% larger. In the measured cell, the relaxed fractional coordinates put every atom within 0.05 Å of its measured place."], "notes_on_the_results": {"notes": ["Relaxed Li₃BO₃: space group P2_1/c, 28 atoms in the primitive cell, 9.06 Å³ per atom, 2.08 g/cm³", "Neighbours: Li1 has 5 O (4 at 1.98 to 2.06 and 1 at 2.54 Å) and 3 Li (1 at 2.50, 1 at 2.53 and 1 at 2.58 Å). Li2 has 4 O (2 at 1.96, 1 at 1.98 and 1 at 2.01 Å) [LiO₄ tetrahedron, angles 95 to 116°]. Li3 has 4 O at 1.97 to 2.04 Å [LiO₄, with angles of 99 to 123°; 1 more O at 2.61 Å]. B has 3 O (1 at 1.39 and 2 at 1.40 Å). O1 has 1 B at 1.40 Å and 5 Li (4 at 1.96 to 2.04 and 1 at 2.54 Å). O2 and O3 have 1 B at 1.39 to 1.40 Å and 4 Li at 1.96 to 2.06 Å. The shortest Li–B distance is 2.35 Å and Li–Li 2.38 Å.", "Formation energy: −2.433 eV per atom, from bcc Li (space group Im-3m), α-rhombohedral B (space group R-3m) and O₂ molecules.", "Magnetism: no moments survive from a start with parallel spins.", "Band gap (BLYP): 5.38 eV, direct, at Γ."]}, "run_times": {"this_calculation": ["The learned potential PET-MAD, first guess at the structure, which DFT may not use (28 atoms): 15 s on 4 vCPUs (Intel Xeon).", "BLYP single point (28 atoms, 48 k-points, spin-polarised): 22 s on 4 vCPUs (Intel Xeon).", "BLYP single point (28 atoms, 168 k-points): 7 s on 16 vCPUs (Intel Xeon).", "BLYP relaxation (28 atoms, 48 k-points, 6 steps): 4 s on 16 vCPUs (AMD EPYC).", "BLYP single point with band energies (28 atoms, 48 k-points, bands at 107 k-points): 6 s on 16 vCPUs (AMD EPYC).", "BLYP single point with band energies (28 atoms, 48 k-points, bands at 16 k-points): 16 s on 4 vCPUs (Intel Xeon).", "Together these used 8.1 vCPU-minutes."]}}